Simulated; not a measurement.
{"formula": "CeCo3B2", "space_group": "P6/mmm", "property": "magnetic ordering temperature, exchange couplings and magnons", "method": {"name": "r²SCAN linear response, with a classical Monte Carlo", "program": "The DFT code and UppASD 6.0.2"}, "notes": ["The spins are turned slightly, with all the electrons free to relax, and the energy is mapped on E = −Σ J e·e over pairs of unit vectors, so a positive J favours parallel spins.", "The response is on a k-mesh of 1,700 points, with 72 empty bands and a smearing of 0.1 eV.", "The Curie–Weiss temperature is much rougher than an ordering temperature, and can have the wrong sign where couplings compete.", "The remaining notes are on the crystal's structure and ground state.", "r²SCAN leaves the 4f electron of trivalent Ce at the Fermi level, which can make an insulator a metal. A partly filled 4f shell has several states in r²SCAN, and a calculation can end in one that is up to 0.1 eV per atom above the lowest.", "r²SCAN can give a metal moments that are too large, or that the real one lacks, and can choose the wrong order."], "caution": "Some of these results are doubtful; see the notes after them.", "structure": {"cell": {"a": 5.124, "c": 2.897}, "sites": [["Ce", "1a", 0, 0, 0], ["Co", "3g", 0.5, 0, 0.5], ["B", "2c", "1/3", "2/3", 0]], "relaxed_in": "r²SCAN", "starting_structure": "a measured one from the Crystallography Open Database"}, "values": {"curie_temperature_K": null}, "ground_state": {"method": "r²SCAN", "program": "dft", "energy_above_hull_meV_per_atom": 0, "magnetic_order": "ferrimagnetic"}, "notes_on_the_results": {"notes": ["Because of the f moments of Ce, none of the figures below is given as a value.", "In this calculation it is a metal. Its spins are Co 0.71 μB, within atomic spheres. The moment on Ce (0.54 μB) counts as induced, and not as a spin. Spin–orbit coupling is left out, and the functional describes the f moments of Ce badly, so what follows may be far from the truth.", "The chief couplings in meV, each with the first atom's number of such neighbours and how their spins lie: Co–Co −5.0 (2.67 at 2.56 Å, opposed), +1.3 (1.33 at 2.56 Å, parallel), +33.6 (2 at 2.90 Å, parallel), −1.9 (8 at 3.87 Å, 67% opposed), −0.5 (8 at 5.30 Å, 67% opposed), +4.9 (0.667 at 5.79 Å, parallel), +3.4 (1.33 at 5.79 Å, parallel), −0.8 (8 at 5.89 Å, parallel), 0.0 (4 at 5.89 Å, parallel).", "All of one atom's couplings add up to: Co +88.5 meV. In such a sum each counts as positive where it favours this order. The model fades them out between 7 and 14 Å, and each sum is of the faded ones, though the chief couplings are given whole. Pairs that the crystal's symmetry relates have different couplings in this order, which no Heisenberg model on a rigid lattice would give. One cause may be that the order strains the cell, so that the pairs' lengths differ from those listed by up to 0.02 Å. The couplings are therefore averaged for all but the magnons, and then add up to: Co +77.1 meV. In the model, parallel spins lie 15 meV per spin above this order, with the structure held.", "Cooled in UppASD, the model ends in a spiral or canted state, 2.5 meV per spin below this order. That gain is 6.1% of the cooled state's energy. In that state the Co–Co pairs at 3.87 Å that are opposed in this order have a mean cosine of −0.26, and the Co–Co pairs at 3.87 Å that are parallel in this order have a mean cosine of −0.25.", "In a classical Monte Carlo (UppASD) the cooled state orders at 58 K, against 318 K in mean field. That state isn't the collinear order that was calculated. Couplings from small turns may not hold so far from the calculated order, so they suggest only that turning some spins would lower it. Moments this small change their size as they turn, which the model leaves out, so the temperatures may be wrong by a factor of two or more. The Curie–Weiss temperature is +181 K. In a ferrimagnet the Curie–Weiss temperature describes only the susceptibility far above the transition, and says little about the transition itself.", "The remaining notes are on the crystal's structure and ground state.", "In its magnetic order, a distortion strains the crystal by up to 0.3%, which is averaged out in the structure that is given."]}, "run_times": {"this_property": ["r²SCAN single point (6 atoms, 224 k-points, spin-polarised, light settings): 17 s on 4 vCPUs (AMD EPYC).", "r²SCAN single point with exchange couplings (6 atoms, 1,700 k-points, spin-polarised): 31 min on 16 vCPUs (AMD EPYC).", "UppASD, classical Heisenberg Monte Carlo temperature scan with the model's ground state and spin waves (3 spins and 783 couplings per cell, supercells of some thousands of spins): 47 s on 16 vCPUs (AMD EPYC).", "Together these used 8.6 vCPU-hours."]}}